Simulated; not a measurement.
{"material": "amorphous SiO₂/largely crystalline HfO₂ with an oxide layer of 75% Sn and 25% Y", "family": "dipole layers between amorphous silica and largely crystalline hafnia", "design": {"dopant": "Sn", "codopant": "Y", "share": 25}, "added_cations_1e14_per_cm2": {"Sn": 5.44, "Y": 1.81}, "method": "Learned potentials made this structure. NEP89 quenched the two films, and PET-MAD relaxed them, and then, with every mass set to 25 u, melted the middle of the stack at 5000 K, held it at 3200 K for 4.5 ps, cooled it to 1400 K in 9 ps and then to 100 K, and relaxed it. r²SCAN at 500 eV (PAW, Γ point, dipole correction) then relaxed it for up to 12 steps, towards 0.12 eV/Å. Atoms tagged 0 stayed where the potentials put them, and those tagged 2 moved as one body. The undoped stacks' and crystalline oxides' values were calculated beforehand in the DFT code, with the same PAW files. A threshold shift is the vacuum step of a blank, which is the same stack with a layer of HfO₂, less this stack's.", "check_against_measurements": "This method missed its check: for six elements, differences between mean shifts were 0.32 V off, where 0.25 was allowed and predicting no change gives 0.44. That supports a large change's direction, and not its size. The other quantities are unchecked. No measured shift was compared for Sn. Measured with Y alone, in other stacks: −0.14 V for 0.1 nm of its oxide, and −0.22 V for 0.7 nm (Zheng et al., IEEE Transactions on Electron Devices, 2022).", "limits": "There is no silicon channel, gate metal or fixed charge, and the layer was put at the interface by hand. The potentials have no explicit long-range electrostatics. PET-MAD's energies favour large dipoles more than r²SCAN's do, so it probably exaggerates differences between layers. The slab's free faces can set its gap. The melt's height is fixed by an assumed volume for each oxide, which the added thickness mostly repeats.", "note": "This is one small glass. Its step scatters from glass to glass by 0.6 to 1.2 V, depending on the layer, so only the mean of many is a prediction. A state's shares are as the DFT code divides it among the atoms, and another division would give other shares.", "zero_of_the_shifts": "The blank only adds HfO₂ to HfO₂, which should shift nothing, yet its vacuum step lies 0.26 ± 0.05 V from that of the stack with no layer, for an unknown cause. So the zero of these shifts is unsure by about that much, and those from the blank were mostly more negative than the measured ones. This layer's mean shift is negative from the blank and positive from the stack with no layer, so the calculation doesn't show which way it moves a threshold.", "threshold_shift_of_all_cells_V": {"mean": -0.056, "standard_error": 0.067, "cells": 123, "mean_from_the_stack_with_no_layer": 0.187}, "r2SCAN": {"vacuum_step_hafnia_less_silica_eV": -0.814, "slab_gap_eV": 2.706, "highest_filled_state_shares": {"Si": 0.01, "O": 0.96, "Hf": 0.02, "Sn": 0.01, "Y": 0.0}, "lowest_empty_state_shares": {"Si": 0.04, "O": 0.58, "Hf": 0.05, "Sn": 0.32, "Y": 0.01}, "threshold_shift_V": -0.559, "largest_force_left_eV_per_angstrom": 0.096, "dopants": {"Sn": {"effective_coordination_number": 4.81, "oxygen_bond_angstrom": 2.023, "share_of_its_oxygens_on_Si": 0.27, "share_of_its_oxygens_on_Hf": 0.65}, "Y": {"effective_coordination_number": 5.38, "oxygen_bond_angstrom": 2.253, "share_of_its_oxygens_on_Si": 0.08, "share_of_its_oxygens_on_Hf": 0.75}}, "Si_O_Si_bridges": 43, "oxygens_on_one_Si": 9, "O_O_bonds": 0}, "structure_from_the_learned_potentials": {"cell_angstrom": [10.5, 10.5, 29.0], "elements": "Si Si Si O Si O Si O O O O Si Si Si Si O O Si O Si Si O O Si O Si O O Si O O Si O Si O Si Si O Si Si Si O O O O O O O O Si O O O O Si O O O O O O O O O O O O O O O O O O Hf Hf O O O O O O O O O Hf O O O O O O O O Hf O O O Hf O Hf O O Hf O Hf Hf Hf O O O Hf O O Hf Hf O O Hf O O Hf Hf O O O Hf Hf O O Hf Hf O Hf O O O O Hf Hf O O Hf O O O O Sn Sn O O Sn O O Y O O Sn Sn O O O Y O O O O Sn", "tags": "10111100011101110101110110100110100001000111000001010100100100000101011121111211211122212221211122121122112222222211222211212111121121211212122111111111111111111111111", "positions_angstrom": [[2.302, 5.917, 11.305], [4.583, 10.281, 6.051], [6.164, 7.467, 11.147], [8.865, 1.273, 12.172], [0.841, 8.608, 11.747], [9.014, 6.13, 10.141], [7.96, 3.932, 8.437], [3.571, 0.845, 5.293], [2.392, 4.998, 7.555], [0.707, 1.705, 10.806], [5.944, 6.898, 9.63], [7.626, 5.579, 13.279], [2.43, 1.911, 5.81], [2.088, 0.976, 11.124], [5.858, 2.628, 10.13], [2.967, 0.737, 9.792], [4.439, 0.126, 7.654], [3.822, 3.323, 12.393], [9.932, 1.533, 7.309], [9.718, 5.067, 11.205], [9.628, 1.909, 10.904], [4.68, 7.77, 11.749], [4.771, 2.489, 8.832], [3.678, 8.079, 12.973], [7.204, 3.578, 9.971], [3.667, 1.329, 8.456], [2.871, 6.327, 9.838], [2.744, 3.464, 5.382], [8.448, 7.494, 6.608], [7.087, 8.809, 11.197], [3.683, 9.586, 13.439], [3.612, 7.319, 6.338], [3.162, 4.795, 12.028], [7.721, 10.218, 5.87], [0.664, 5.128, 5.689], [2.115, 6.365, 8.387], [6.062, 6.389, 8.077], [9.564, 3.539, 10.707], [2.249, 4.91, 5.93], [8.604, 1.15, 8.163], [9.87, 1.815, 5.706], [5.085, 3.275, 11.406], [1.621, 10.009, 11.691], [0.142, 8.256, 10.317], [9.361, 3.34, 5.368], [0.924, 1.578, 5.241], [7.606, 2.42, 7.978], [9.434, 7.773, 7.886], [8.337, 8.736, 5.567], [9.957, 7.174, 9.288], [4.711, 6.505, 7.216], [6.226, 1.1, 10.585], [7.852, 10.403, 7.482], [7.946, 6.706, 14.51], [9.651, 4.77, 6.112], [9.295, 4.494, 7.684], [0.589, 6.205, 8.75], [6.132, 10.405, 5.524], [3.072, 6.178, 5.282], [9.116, 5.322, 12.667], [4.128, 8.732, 5.752], [7.008, 7.414, 7.302], [8.808, 6.131, 5.778], [6.715, 4.896, 8.066], [2.352, 7.602, 7.348], [10.251, 8.465, 12.91], [8.712, 0.802, 5.126], [2.166, 7.503, 12.073], [2.51, 1.845, 7.437], [9.001, 1.002, 9.696], [6.762, 6.316, 12.132], [0.775, 5.458, 11.317], [8.607, 1.665, 23.8], [1.175, 6.889, 19.74], [6.62, 10.467, 19.57], [5.014, 5.236, 20.253], [6.815, 10.365, 13.85], [8.577, 3.416, 21.846], [6.13, 1.631, 15.833], [7.547, 1.797, 19.6], [0.923, 8.651, 23.874], [2.281, 8.558, 19.902], [7.449, 5.202, 19.644], [0.357, 1.627, 20.296], [4.732, 5.154, 22.33], [8.611, 8.658, 23.81], [8.574, 10.405, 21.854], [5.292, 5.393, 15.692], [5.852, 3.407, 22.034], [3.362, 1.658, 23.812], [8.58, 6.916, 21.845], [9.13, 9.174, 15.93], [0.607, 6.91, 22.045], [6.457, 3.374, 19.903], [2.864, 2.013, 12.103], [5.085, 1.637, 20.203], [3.363, 8.649, 23.8], [7.321, 6.907, 23.427], [0.78, 7.163, 15.518], [9.987, 5.162, 22.332], [3.019, 4.612, 16.814], [10.248, 5.152, 20.194], [7.316, 3.411, 23.426], [3.328, 6.887, 21.852], [0.973, 3.498, 19.848], [1.141, 10.288, 19.863], [9.987, 8.657, 22.343], [3.322, 10.41, 21.856], [3.323, 3.398, 21.847], [3.361, 5.145, 23.806], [9.988, 1.659, 22.339], [0.92, 1.66, 23.869], [0.918, 5.16, 23.864], [7.319, 10.409, 23.434], [3.75, 8.698, 18.448], [5.185, 10.371, 18.139], [0.6, 3.409, 22.048], [2.072, 10.405, 23.444], [6.172, 8.655, 23.858], [0.601, 10.407, 22.06], [3.691, 4.973, 18.662], [2.583, 6.408, 15.737], [6.166, 5.158, 23.856], [7.608, 8.566, 19.735], [8.608, 5.166, 23.797], [6.453, 6.891, 16.34], [4.071, 1.658, 18.292], [2.742, 0.178, 18.73], [10.366, 3.342, 18.133], [2.071, 6.901, 23.437], [9.137, 8.708, 18.301], [2.706, 6.78, 18.142], [4.731, 1.659, 22.336], [7.616, 4.635, 16.659], [6.169, 1.664, 23.859], [7.809, 10.262, 17.891], [5.262, 3.461, 18.266], [4.739, 8.653, 22.334], [10.334, 1.621, 17.056], [5.846, 10.408, 22.05], [10.425, 7.027, 18.227], [2.071, 3.405, 23.435], [5.853, 6.904, 22.036], [1.084, 2.057, 15.683], [10.268, 8.714, 20.178], [1.904, 4.894, 14.618], [2.637, 3.227, 15.383], [7.222, 0.139, 11.976], [3.61, 1.686, 16.336], [0.064, 10.347, 18.125], [9.683, 7.781, 14.68], [8.837, 1.541, 15.907], [5.086, 8.603, 20.179], [4.462, 10.25, 15.352], [6.218, 8.882, 15.892], [4.161, 3.172, 13.979], [6.365, 6.934, 19.868], [7.544, 0.046, 15.816], [3.424, 8.706, 16.495], [3.678, 7.052, 14.179], [7.032, 4.193, 13.792], [9.052, 5.234, 18.143], [2.21, 5.162, 20.016], [8.026, 7.16, 17.51], [2.698, 3.017, 18.906], [5.314, 6.94, 18.094], [6.309, 3.627, 15.571]]}, "structure_after_r2SCAN": {"cell_angstrom": [10.5, 10.5, 29.0], "elements": "Si Si Si O Si O Si O O O O Si Si Si Si O O Si O Si Si O O Si O Si O O Si O O Si O Si O Si Si O Si Si Si O O O O O O O O Si O O O O Si O O O O O O O O O O O O O O O O O O Hf Hf O O O O O O O O O Hf O O O O O O O O Hf O O O Hf O Hf O O Hf O Hf Hf Hf O O O Hf O O Hf Hf O O Hf O O Hf Hf O O O Hf Hf O O Hf Hf O Hf O O O O Hf Hf O O Hf O O O O Sn Sn O O Sn O O Y O O Sn Sn O O O Y O O O O Sn", "tags": "10111100011101110101110110100110100001000111000001010100100100000101011121111211211122212221211122121122112222222211222211212111121121211212122111111111111111111111111", "positions_angstrom": [[2.284, 5.96, 11.3], [4.583, 10.281, 6.051], [6.194, 7.587, 11.042], [8.972, 1.319, 12.122], [0.817, 8.664, 11.662], [9.019, 6.174, 10.14], [7.96, 3.932, 8.437], [3.571, 0.845, 5.293], [2.392, 4.998, 7.555], [0.786, 1.831, 10.683], [5.923, 6.936, 9.585], [7.508, 5.629, 13.178], [2.43, 1.911, 5.81], [2.099, 1.029, 11.105], [5.892, 2.614, 10.079], [3.016, 0.74, 9.811], [4.439, 0.126, 7.654], [3.855, 3.364, 12.315], [9.932, 1.533, 7.309], [9.702, 5.099, 11.194], [9.708, 1.969, 10.846], [4.733, 8.055, 11.578], [4.771, 2.489, 8.832], [3.697, 8.244, 12.791], [7.217, 3.6, 9.964], [3.667, 1.329, 8.456], [2.846, 6.383, 9.83], [2.744, 3.464, 5.382], [8.448, 7.494, 6.608], [7.236, 8.839, 11.027], [3.54, 9.748, 13.228], [3.612, 7.319, 6.338], [3.24, 4.808, 11.835], [7.721, 10.218, 5.87], [0.664, 5.128, 5.689], [2.115, 6.365, 8.387], [6.062, 6.389, 8.077], [9.592, 3.592, 10.621], [2.249, 4.91, 5.93], [8.604, 1.15, 8.163], [9.87, 1.815, 5.706], [5.142, 3.175, 11.401], [1.512, 10.101, 11.634], [0.2, 8.292, 10.209], [9.361, 3.34, 5.368], [0.924, 1.578, 5.241], [7.606, 2.42, 7.978], [9.434, 7.773, 7.886], [8.337, 8.736, 5.567], [9.976, 7.175, 9.266], [4.711, 6.505, 7.216], [6.314, 1.08, 10.414], [7.852, 10.403, 7.482], [7.835, 6.765, 14.38], [9.651, 4.77, 6.112], [9.295, 4.494, 7.684], [0.585, 6.173, 8.733], [6.132, 10.405, 5.524], [3.072, 6.178, 5.282], [9.003, 5.272, 12.626], [4.128, 8.732, 5.752], [7.008, 7.414, 7.302], [8.808, 6.131, 5.778], [6.715, 4.896, 8.066], [2.352, 7.602, 7.348], [10.153, 8.501, 12.745], [8.712, 0.802, 5.126], [2.175, 7.59, 11.995], [2.51, 1.845, 7.437], [9.051, 1.008, 9.682], [6.701, 6.421, 12.033], [0.751, 5.523, 11.368], [8.242, 1.772, 23.427], [0.858, 6.977, 19.386], [6.298, 10.556, 19.227], [4.682, 5.353, 19.874], [6.732, 10.5, 13.585], [8.212, 3.523, 21.473], [5.826, 1.674, 15.619], [7.206, 1.894, 19.243], [0.558, 8.758, 23.501], [1.936, 8.651, 19.56], [7.12, 5.304, 19.302], [0.005, 1.725, 19.936], [4.367, 5.26, 21.957], [8.246, 8.764, 23.437], [8.21, 10.511, 21.481], [4.846, 5.501, 15.664], [5.487, 3.513, 21.661], [2.997, 1.764, 23.439], [8.215, 7.022, 21.472], [8.916, 9.269, 15.672], [0.242, 7.016, 21.672], [6.136, 3.472, 19.539], [2.849, 2.066, 12.116], [4.755, 1.744, 19.845], [2.998, 8.755, 23.427], [6.956, 7.013, 23.053], [0.747, 7.283, 15.2], [9.622, 5.268, 21.958], [2.46, 4.693, 16.554], [9.904, 5.253, 19.819], [6.951, 3.518, 23.053], [2.963, 6.994, 21.479], [0.623, 3.589, 19.501], [0.808, 10.391, 19.508], [9.622, 8.763, 21.97], [2.957, 10.517, 21.482], [2.958, 3.504, 21.473], [2.996, 5.251, 23.433], [9.623, 1.766, 21.965], [0.556, 1.766, 23.496], [0.553, 5.266, 23.491], [6.954, 10.515, 23.061], [3.45, 8.783, 18.156], [4.858, 10.458, 17.786], [0.235, 3.516, 21.675], [1.707, 10.511, 23.071], [5.807, 8.761, 23.485], [0.236, 10.513, 21.687], [3.33, 4.993, 18.339], [2.557, 6.534, 15.464], [5.802, 5.264, 23.482], [7.291, 8.67, 19.405], [8.243, 5.272, 23.424], [6.136, 7.061, 16.033], [3.74, 1.73, 17.979], [2.418, 0.257, 18.385], [10.093, 3.442, 17.749], [1.706, 7.008, 23.064], [8.843, 8.812, 17.956], [2.492, 6.855, 17.856], [4.366, 1.765, 21.963], [7.269, 4.619, 16.44], [5.804, 1.771, 23.486], [7.496, 10.345, 17.575], [4.917, 3.541, 17.889], [4.374, 8.759, 21.96], [10.125, 1.744, 16.656], [5.482, 10.514, 21.677], [10.146, 7.134, 17.843], [1.706, 3.512, 23.062], [5.488, 7.01, 21.662], [0.743, 2.253, 15.166], [9.933, 8.825, 19.808], [1.939, 5.1, 14.162], [2.334, 3.375, 15.053], [7.358, 0.171, 11.788], [3.223, 1.801, 16.037], [-0.226, 10.472, 17.757], [9.565, 7.85, 14.516], [8.573, 1.653, 15.623], [4.764, 8.736, 19.852], [4.192, 10.392, 15.166], [5.964, 9.014, 15.558], [4.124, 3.306, 13.925], [6.076, 7.046, 19.542], [7.29, 0.164, 15.535], [3.177, 8.73, 16.178], [3.827, 7.206, 13.977], [6.741, 4.34, 13.683], [8.739, 5.321, 17.781], [1.865, 5.241, 19.685], [7.719, 7.255, 17.18], [2.37, 3.072, 18.615], [5.084, 7.223, 17.782], [5.881, 3.705, 15.386]]}, "run_times": ["melt and quench of 2 cells with the learned potential PET-MAD, 64 runs (167 atoms): 2,192 to 5,399 s each on 4 vCPUs (AMD EPYC, Intel Xeon).", "r²SCAN relaxation, 127 runs (167 atoms): 117 to 1,279 s each on 16 vCPUs (AMD EPYC, Intel Xeon).", "HSE06 single point, 4 runs (167 atoms): 496 to 995 s each on 16 vCPUs (AMD EPYC, Intel Xeon)."]}